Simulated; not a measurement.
{"formula": "YCdCr2O8", "space_group": "I-4m2", "property": "magnetocrystalline anisotropy and orbital moments", "method": {"name": "r²SCAN with spin–orbit coupling, by second variation with a local stand-in for r²SCAN's exchange–correlation kernel in the spins' response", "program": "dft", "known_error": "On 20 ferromagnetic metals in our tests, given their measured structures and orders, it had the measured easy direction for 15 and the anisotropy constant within a factor of two for 10, but another order can reverse its sign."}, "notes": ["These values belong to the calculated collinear order, which may well not be the real one, and another order would have others.", "The finest k-mesh has 2,048 points, with 95 empty bands and a smearing of 0.1 eV.", "An element's sites are numbered as they come in the structure.", "The remaining notes are on the crystal's structure and ground state.", "r²SCAN+U can choose the wrong magnetic order, or give one to a crystal that really has none."], "caution": "The crystal's structure or ground state is in some doubt; see the notes after the results.", "values": {"anisotropy_constant_MJ_per_m3": null}, "structure": {"cell": {"a": 7.112, "c": 6.234}, "sites": [["Y", "2a", 0, 0, 0], ["Cd", "2c", 0, 0.5, 0.25], ["Cr", "2b", 0, 0, 0.5], ["Cr", "2d", 0, 0.5, 0.75], ["O", "8i", 0.1803, 0, 0.6654], ["O", "8i", 0.3114, 0, 0.0855]], "relaxed_in": "r²SCAN+U (U = 1 eV on Cr)", "starting_structure": "a calculated one from the Alexandria database"}, "ground_state": {"method": "r²SCAN+U", "program": "dft", "energy_above_hull_meV_per_atom": 26, "magnetic_order": "ferromagnetic", "kind_of_order_is_decided_in_this_method": false}, "notes_on_the_results": {"notes": ["None of the figures below is given as a value, since it is an oxide or a halide that comes out as a metal, which is often false and then spoils the anisotropy.", "Spin–orbit coupling is added to the collinear state by second variation. In r²SCAN the spin moments within atomic spheres are Cr1 0.17, Cr2 0.66 μB. This calculation leaves out the U, so its moments and gap differ from the ground state's. The net spin moment gives μ₀M = 0.07 T.", "The easy axis comes out as c. Spins at right angles to it, along a, cost 0.0225 meV per magnetic atom more, so K = 0.0228 MJ/m³, to within about 0.0010 from the k-points and their smearing.", "Orbital moments within atomic spheres, in second variation, with the spins along c and then along a, and positive where parallel to the atom's spin: Cr1 −0.002 and −0.005; Cr2 −0.004 and −0.016 μB.", "The remaining notes are on the crystal's structure and ground state.", "The magnetic order is undecided, since the lowest states are too close to rank with confidence.", "The gap depends on the order: in r²SCAN+U and on the same k-points, another state, with opposed spins and no net moment, has a gap of 0.26 eV.", "The Cr ions lie on a symmetry axis and, by a rough count from the net moment, may have their d level partly filled, and no run started from a Jahn–Teller distortion that alternates from ion to ion. So r²SCAN+U could have missed a gap that needs such a distortion, or an order of the orbitals or charges.", "The crystal comes out as a metal with its U, which suits insulators: a U favours moments, and an order of charges or orbitals that would open a gap can be missed."]}, "run_times": {"this_property": ["r²SCAN single point with force-theorem magnetic anisotropy, 2 runs (12 atoms, 256 k-points, spin-polarised): 50 s and 2.6 min (2,048-point k-mesh for the non-self-consistent bands) on 16 vCPUs (Intel Xeon).", "pymatgen, Ewald sums of magnetic dipoles: 2 s on 4 vCPUs (Intel Xeon).", "Together these used 55 vCPU-minutes."]}}